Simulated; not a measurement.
{"formula": "In3PS3", "space_group": "Pmn2_1", "property": "phonon spectrum", "method": {"name": "harmonic phonons by finite displacements in r²SCAN+rVV10", "program": "The DFT code for the forces and phonopy 4.13 for the dynamical matrices, with our own scripts for the force constants, their interpolation and the sums", "known_error": "In our tests of r²SCAN on insulators without moments, the highest optical frequency at Γ, without any longitudinal shift, was typically 1.3% from the measured one (91 crystals) and the entropy at 298 K 1.2% (62), with nine in ten within about 6 and 4%, but one soft polar mode was 30% too low. Those tests had phonopy's usual interpolation, and not this one, which hasn't been tested against measurement. It's least sure for the softest sound waves, which it can make too stiff or too soft, and so for the displacements, above all in layers, chains or molecules."}, "notes": ["The force constants are from frozen waves at 8 distinct wavevectors, on a superlattice that is at least 8 Å across.", "The LO–TO splitting is from Born charges and ε∞ found by perturbation theory with r²SCAN.", "The optical frequencies at Γ are without the shift of the longitudinal modes.", "The sums over the modes are given whether or not the crystal survives to each temperature, and leave out anharmonicity and thermal expansion.", "An instability between the calculated wavevectors could be missed, as could a weak one to a uniform strain.", "The Debye temperature is that of a Debye spectrum with the same mean frequency, and can lie far from the usual one, which rests on the sound waves.", "Wavevectors q are in the reciprocal axes of the conventional cell.", "The remaining notes are on the crystal's structure and ground state.", "The gap in r²SCAN+rVV10 is typically 20 to 30% too narrow, by our tests."], "caution": "Some of these results are doubtful; see the notes after them.", "values": {"has_imaginary_modes": null, "highest_frequency_cm-1": 381, "optical_frequencies_at_gamma_cm-1": [15, 30, 39, 48, 48, 57, 62, 63, 65, 70, 70, 82, 103, 104, 110, 114, 162, 195, 220, 227, 244, 252, 260, 260, 275, 296, 298, 306, 322, 323, 324, 325, 330, 332, 332, 349, 349, 366, 378], "highest_longitudinal_frequency_at_gamma_cm-1": 381, "frequencies_at_zone_boundary_cm-1": {"q = (0, 1/2, 0)": [9, 12, 18, 23, 34, 40, 45, 46, 49, 59, 61, 64, 65, 78, 90, 97, 103, 112, 115, 162, 195, 223, 227, 248, 252, 260, 260, 275, 296, 305, 317, 320, 323, 324, 330, 332, 334, 334, 349, 356, 378, 380], "q = (0, 0, 1/2)": [40, 40, 40, 40, 46, 46, 47, 47, 52, 52, 59, 59, 68, 68, 85, 85, 106, 106, 148, 148, 220, 220, 227, 227, 261, 261, 264, 264, 302, 302, 316, 316, 327, 327, 328, 328, 339, 339, 347, 347, 362, 362], "q = (0, 1/2, 1/2)": [40, 40, 41, 41, 46, 46, 46, 46, 52, 52, 59, 59, 70, 70, 86, 86, 104, 104, 149, 149, 221, 221, 227, 227, 261, 261, 264, 264, 302, 302, 316, 316, 327, 327, 328, 328, 339, 339, 347, 347, 362, 362], "q = (1/2, 0, 1/2)": [48, 48, 54, 54, 63, 63, 70, 70, 81, 81, 101, 101, 105, 105, 108, 108, 122, 122, 163, 163, 221, 221, 226, 226, 289, 289, 291, 291, 305, 305, 306, 306, 319, 319, 330, 330, 335, 335, 353, 353, 356, 356], "q = (1/2, 1/2, 1/2)": [51, 51, 54, 54, 61, 61, 70, 70, 81, 81, 99, 99, 106, 106, 109, 109, 122, 122, 162, 162, 221, 221, 226, 226, 289, 289, 290, 290, 305, 305, 307, 307, 318, 318, 330, 330, 335, 335, 353, 353, 356, 356], "q = (1/2, 0, 0)": [52, 52, 64, 64, 65, 65, 72, 72, 81, 81, 90, 90, 101, 101, 111, 111, 114, 114, 162, 162, 225, 225, 230, 230, 296, 296, 297, 297, 303, 303, 306, 306, 319, 319, 329, 329, 336, 336, 350, 350, 355, 355], "q = (1/2, 1/2, 0)": [54, 54, 63, 63, 66, 66, 71, 71, 81, 81, 89, 89, 101, 101, 110, 110, 114, 114, 162, 162, 225, 225, 230, 230, 296, 296, 298, 298, 302, 302, 306, 306, 319, 319, 329, 329, 336, 336, 350, 350, 355, 355]}, "dispersion_cm-1": {"(ζ, 0, 0)": {"ζ = 0": [0, 0, 0, 15, 30, 39, 48, 57, 60, 63, 64, 65, 70, 70, 82, 103, 104, 110, 114, 162, 195, 220, 227, 244, 255, 260, 275, 293, 296, 298, 306, 322, 324, 325, 330, 332, 332, 343, 349, 349, 366, 378], "ζ = 1/4*": [31, 33, 48, 49, 61, 62, 66, 71, 75, 80, 83, 85, 93, 94, 95, 98, 106, 107, 131, 163, 203, 221, 226, 238, 283, 283, 287, 295, 298, 299, 308, 313, 320, 321, 328, 328, 338, 343, 348, 348, 357, 365], "ζ = 1/2": [52, 52, 64, 64, 65, 65, 72, 72, 81, 81, 90, 90, 101, 101, 111, 111, 114, 114, 162, 162, 225, 225, 230, 230, 296, 296, 297, 297, 303, 303, 306, 306, 319, 319, 329, 329, 336, 336, 350, 350, 355, 355]}, "(0, ζ, 0)": {"ζ = 0": [0, 0, 0, 15, 30, 39, 48, 48, 57, 62, 63, 65, 70, 70, 82, 103, 104, 112, 114, 162, 195, 223, 227, 248, 252, 259, 260, 275, 296, 306, 315, 322, 323, 324, 330, 332, 332, 334, 349, 356, 378, 381], "ζ = 1/4*": [5, 11, 14, 20, 28, 40, 47, 49, 55, 60, 61, 64, 65, 77, 85, 101, 103, 112, 114, 162, 195, 223, 227, 248, 252, 259, 260, 275, 296, 306, 316, 321, 323, 324, 330, 332, 333, 334, 349, 356, 378, 380], "ζ = 1/2": [9, 12, 18, 23, 34, 40, 45, 46, 49, 59, 61, 64, 65, 78, 90, 97, 103, 112, 115, 162, 195, 223, 227, 248, 252, 260, 260, 275, 296, 305, 317, 320, 323, 324, 330, 332, 334, 334, 349, 356, 378, 380]}, "(0, 0, ζ)": {"ζ = 0": [0, 0, 0, 15, 30, 39, 48, 48, 57, 62, 63, 65, 70, 70, 82, 103, 106, 110, 115, 162, 196, 220, 230, 244, 252, 259, 260, 275, 298, 299, 322, 323, 324, 325, 330, 332, 332, 342, 349, 351, 366, 378], "ζ = 1/4*": [20, 28, 32, 34, 41, 44, 45, 46, 47, 59, 62, 65, 65, 75, 76, 98, 105, 109, 130, 160, 205, 222, 228, 238, 256, 260, 260, 272, 300, 301, 317, 320, 324, 325, 330, 331, 336, 340, 347, 350, 363, 370], "ζ = 1/2": [40, 40, 40, 40, 46, 46, 47, 47, 52, 52, 59, 59, 68, 68, 85, 85, 106, 106, 148, 148, 220, 220, 227, 227, 261, 261, 264, 264, 302, 302, 316, 316, 327, 327, 328, 328, 339, 339, 347, 347, 362, 362]}}, "density_of_states": {"bin_width_cm-1": 20, "percent_of_modes": [0, 3, 11, 11, 9, 9, 1, 2, 2, 0, 2, 7, 1, 4, 6, 11, 11, 8, 2]}, "mean_frequency_cm-1": 197, "mean_frequency_by_element_cm-1": {"In": 122, "P": 304, "S": 235}, "debye_temperature_of_the_mean_frequency_K": 377, "widest_gap_cm-1": 30, "branch_groups": [{"branches": 20, "range_cm-1": [0, 165], "kinetic_energy_percent": {"In": 72, "S": 24}}, {"branches": 22, "range_cm-1": [195, 381], "kinetic_energy_percent": {"S": 60, "P": 24, "In": 16}}], "zero_point_energy_meV_per_atom": 36.6, "vibrational_free_energy_meV_per_atom": {"50 K": 36, "100 K": 31, "200 K": 11, "298 K": -19, "600 K": -153, "1000 K": -389}, "vibrational_entropy_J_per_K_mol_atoms": {"50 K": 5.5, "100 K": 12.9, "200 K": 25.0, "298 K": 33.6, "600 K": 50.2, "1000 K": 62.7}, "isochoric_heat_capacity_J_per_K_mol_atoms": {"50 K": 8.0, "100 K": 13.9, "200 K": 20.4, "298 K": 22.7, "600 K": 24.3, "1000 K": 24.7}, "isochoric_specific_heat_at_298_K_J_per_g_K": 0.336, "mean_on_site_force_constant_N_per_m": {"In": 158, "P": 183, "S": 124}, "rms_displacement_along_one_axis_at_298_K_Å": null, "rms_displacement_along_one_axis_at_0_K_Å": null, "rms_displacement_by_axis_at_298_K_Å": null}, "structure": {"cell": {"a": 4.019, "b": 16.034, "c": 5.698}, "sites": [["In", "2a", 0, 0.066, 0], ["In", "2a", 0, 0.5662, 0.013], ["In", "2a", 0, 0.7998, 0.0094], ["P", "2a", 0, 0.9324, 0.764], ["S", "2a", 0, 0.2002, 0.7792], ["S", "2a", 0, 0.4331, 0.7818], ["S", "2a", 0, 0.6824, 0.7483]], "relaxed_in": "r²SCAN+rVV10", "starting_structure": "a calculated one, made by putting other elements into a structure from the Materials Project or the Crystallography Open Database and relaxing it with the learned potential PET-OMat"}, "ground_state": {"method": "r²SCAN+rVV10", "program": "dft", "energy_above_hull_meV_per_atom": 59, "magnetic_order": "none"}, "notes_on_the_results": {"notes": ["For the interpolation, each force constant, apart from the dipoles' part, which is summed by Ewald's method, is shared among its pair's periodic images, with weights that fall as the seventh power of their distance, and the shares are then adjusted to meet Born and Huang's conditions of rotational invariance and zero stress. That leaves the modes at the superlattice's own wavevectors as they were calculated.", "The mode of 9 cm⁻¹ at q = (0, 1/2, 0) is within the calculation's noise of zero, and so might be imaginary.", "The zone's boundary is listed only where a wave doubles the cell. The softest mode there has 76% of its kinetic energy on In, 13% on S and 11% on P, and moves the atoms mostly along a.", "A mode at Γ or on the zone's boundary is too soft, beside the calculation's noise, to be sure of its frequency or that it's real, so the displacements are unsettled and may be far off, and the sums at 50 to 200 K are less sure than the rest.", "The dispersion's lines are in the reciprocal axes of the conventional cell, and run from Γ up to the wave that doubles the primitive cell. A point with * is interpolated, which is least sure for the lowest branches, and can make a real mode imaginary, or an imaginary one real. At ζ = 0 the longitudinal modes have their shift for that direction. On a superlattice under 10 Å across, a low mode with * can be off by half or more, as one was in our test of HfVGe."]}, "run_times": {"this_property": ["r²SCAN+rVV10 single point (14 atoms, 96 k-points): 29 s on 4 vCPUs (AMD EPYC).", "r²SCAN+rVV10 single point, 114 runs: from 9 s (14 atoms, 96 k-points) to 41 s (28 atoms, 48 k-points) on 16 vCPUs (AMD EPYC), summing to 45 min.", "r²SCAN DFPT permittivity and Born charges with their ground state (14 atoms, 60 k-points, 324-point k-mesh for the density and further k-points of its own for the field's response): 98 s on 16 vCPUs (AMD EPYC).", "phonopy, phonon spectrum and thermal properties from given force constants (14 atoms): 3 s on 4 vCPUs (AMD EPYC).", "phonopy, phonon spectrum and thermal properties from given force constants (14 atoms): 10 s on 1 vCPU (Intel Xeon).", "phonopy, phonon density of states from given force constants (14 atoms): 2 s on 1 vCPU (Intel Xeon).", "phonopy, phonon dispersion from given force constants (14 atoms): 1 s on 1 vCPU (Intel Xeon).", "Together these used 13 vCPU-hours."]}}